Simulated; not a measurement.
{"material": "SrSnO₃/LaScO₃ on SrSnO₃(001)", "family": "junctions of perovskite oxides", "design": {"substrate": "SrSnO3", "face": "001", "first": "SrSnO3", "second": "LaScO3"}, "junction": "SrSnO₃/LaScO₃ on SrSnO₃(001)", "structure": "perovskite", "substrate": "SrSnO₃", "face": "(001)", "method": {"program": "dft", "version": "0.2.0 for most permittivities and relaxations of superlattices", "settings": "PAW at 520 eV. Each layer is relaxed in r²SCAN as a strained bulk crystal. Its band edges are those of a dielectric-dependent hybrid, which is PBE0 with its share of exact exchange set once to the inverse of the layer's electronic permittivity in r²SCAN. r²SCAN adds the shifts from a finer k-mesh and from spin–orbit coupling. The potentials at the atoms of an r²SCAN superlattice line up the two layers, whose middles are held while the interfaces relax, and the barriers are the mean of its two interfaces'."}, "check_against_measurements": {"summary": "The barrier for holes was compared with five measured junctions (Schafranek et al., 2011; Treske et al., 2015; Baniecki et al., 2017; Kim et al., 2019; Hoffmann et al., 2026), which are too few for a verdict. Two of the five are photoemission values that their authors think 0.3 and 0.4 eV too small, and two more junctions were left out since laboratories disagree. Its mean error was 0.58 eV in a value, more than the measured values' mean size of 0.34 eV, and 0.43 eV in a change between two junctions, which beats predicting no change (0.73 eV) only through one of the five. Two barriers calculated as 1.1 eV were measured as 0.16 and 0.30 eV, and one calculated as −0.54 eV as 0.15 eV. HSE06, which hadn't been chosen beforehand, did better on the same five, with 0.37 eV in a value and 0.16 eV in a change. The barrier for electrons did worse than predicting no change, with a mean error of 1.2 eV on six junctions, whose values were derived from valence offsets and gaps, or from tunnelling fits that their authors call underestimates (Kim et al., 2017 and 2019; Cho et al., 2021). Alloys and the gaps are unchecked.", "properties": {"barrier for holes": {"bar": "missed, with too few cases, an error in a change of 0.43 eV, against a bar of 0.35 and 0.73 for predicting no change, and an error in a value of 0.58 eV, against a bar of 0.17", "least_change_taken_as_resolved": "0.75 eV"}}, "failed": {"barrier for electrons": "an error in a change of 0.83 eV, against a bar of 0.13 and 0.27 for predicting no change"}}, "warnings": "An alloy is one small ordered cell, the interfaces are undoped, and the atoms don't vibrate. Whether a layer could be grown, or would relax its strain, separate or take another structure, is untested. Each bulk layer keeps a centre of inversion, so a ferroelectric is calculated unpolarised. The superlattice's free planes can polarise. In five junctions with a titanate, barring their moves in the plane changed the r²SCAN line-up by up to 0.05 eV. Relaxed in the DFT code's r²SCAN, eleven alloys' lattice constants lay from 0.1% below to 0.8% above the interpolated ones, so an alloy's strains can be out by that much. Two B cations in equal amounts are in rock-salt order, whose gap may be far from a random alloy's. The layers share an AO plane at one interface and a BO₂ plane at the other, and the barriers are the mean of the two. Those planes leave no charge even where the cations' valences differ, so any electron gas is left out.", "definitions": "The barrier for electrons is the second layer's conduction edge less the first's, and that for holes is the first's valence edge less the second's. Of the four methods, the last is the result, and the only one that the check against measurements speaks of. The substrate only sets the lattice in the plane. Strain is positive under tension, against a lattice that in an alloy is interpolated linearly between calculated ones.", "barriers_from_the_first_layer_into_the_second_eV": {"r²SCAN": {"electrons": 2.116, "holes": -0.305}, "HSE06": {"electrons": 2.657, "holes": -0.42}, "dielectric-dependent hybrid": {"electrons": 2.537, "holes": -0.638}, "that hybrid with spin–orbit coupling": {"electrons": 2.541, "holes": -0.649}}, "calculated_alignment": "staggered (type II)", "layers": [{"material": "SrSnO₃", "is_an_ordered_model_of_an_alloy": false, "strains_along_the_cell_vectors_in_the_plane_percent": [0.0, 0.0], "principal_strains_in_the_plane_percent": [0.0, 0.0], "strain_along_the_growth_percent": -0.06, "mean_bonds_A": {"Sn–O": 2.06}, "mean_B_O_B_angles_degrees": {"in the plane": 158.3, "across the plane": 158.1}, "electronic_permittivity_r2scan": 3.98, "share_of_exact_exchange": 0.251, "orbitals_of_the_edges_r2scan": {"valence": {"O 2p": 0.992, "Sr 4p": 0.006}, "conduction": {"O 2s": 0.236, "O 2p": 0.208, "Sn 5s": 0.456, "Sr 4s": 0.007, "Sr 5s": 0.092}}, "gap_eV": {"r²SCAN": 2.631, "HSE06": 3.542, "dielectric-dependent hybrid": 4.276, "that hybrid with spin–orbit coupling": 4.281}, "structure_before_relaxing_A": {"symbols": ["O", "O", "O", "O", "O", "O", "O", "O", "O", "O", "O", "O", "Sn", "Sn", "Sn", "Sn", "Sr", "Sr", "Sr", "Sr"], "cell": [[5.723, 0.0, 0.0], [0.0, 5.723, 0.0], [0.0, 0.0, 8.094]], "positions": [[1.287675, 1.573825, -0.202339], [4.149175, 1.287675, 0.202339], [1.573825, 4.435325, -0.202339], [4.435325, 4.149175, 0.202339], [0.286166, 0.0, 2.0235], [2.575334, 2.8615, 2.0235], [1.287675, 1.573825, 4.249339], [4.149175, 1.287675, 3.844661], [1.573825, 4.435325, 4.249339], [4.435325, 4.149175, 3.844661], [-0.286166, 0.0, 6.0705], [3.147666, 2.8615, 6.0705], [0.0, 0.0, 0.0], [2.8615, 2.8615, 0.0], [0.0, 0.0, 4.047], [2.8615, 2.8615, 4.047], [2.8615, 0.0, 2.0235], [0.0, 2.8615, 2.0235], [2.8615, 0.0, 6.0705], [0.0, 2.8615, 6.0705]]}, "structure_after_relaxing_A": {"symbols": ["O", "O", "O", "O", "O", "O", "O", "O", "O", "O", "O", "O", "Sn", "Sn", "Sn", "Sn", "Sr", "Sr", "Sr", "Sr"], "cell": [[5.723, 0.0, 0.0], [0.0, 5.723, 0.0], [0.0, 0.0, 8.089537]], "positions": [[1.243903, 1.615774, 7.803698], [4.105403, 1.245726, 0.285839], [1.617597, 4.477274, 7.803698], [4.479097, 4.107226, 0.285839], [0.38416, 0.076092, 2.022384], [2.47734, 2.937592, 2.022384], [1.243903, 1.615774, 4.330608], [4.105403, 1.245726, 3.758929], [1.617597, 4.477274, 4.330608], [4.479097, 4.107226, 3.758929], [5.33884, -0.076092, 6.067153], [3.24566, 2.785408, 6.067153], [0.0, 0.0, -0.0], [2.8615, 2.8615, -0.0], [-0.0, 0.0, 4.044769], [2.8615, 2.8615, 4.044769], [2.892675, -0.151391, 2.022384], [-0.031175, 2.710109, 2.022384], [2.830325, 0.151391, 6.067153], [0.031175, 3.012891, 6.067153]]}}, {"material": "LaScO₃", "is_an_ordered_model_of_an_alloy": false, "strains_along_the_cell_vectors_in_the_plane_percent": [-0.17, -0.17], "principal_strains_in_the_plane_percent": [-0.17, -0.17], "strain_along_the_growth_percent": 0.03, "mean_bonds_A": {"Sc–O": 2.102}, "mean_B_O_B_angles_degrees": {"in the plane": 149.2, "across the plane": 147.8}, "electronic_permittivity_r2scan": 4.64, "share_of_exact_exchange": 0.216, "orbitals_of_the_edges_r2scan": {"valence": {"O 2p": 0.96, "La 5p": 0.011, "La 5d": 0.019, "La 4f": 0.006}, "conduction": {"O 2p": 0.022, "Sc 3d": 0.63, "La 5d": 0.1, "La 4f": 0.247}}, "gap_eV": {"r²SCAN": 4.442, "HSE06": 5.779, "dielectric-dependent hybrid": 6.176, "that hybrid with spin–orbit coupling": 6.173}, "structure_before_relaxing_A": {"symbols": ["O", "O", "O", "O", "O", "O", "O", "O", "O", "O", "O", "O", "Sc", "Sc", "Sc", "Sc", "La", "La", "La", "La"], "cell": [[5.723, 0.0, 0.0], [0.0, 5.723, 0.0], [0.0, 0.0, 8.115496]], "positions": [[1.287675, 1.573825, -0.202905], [4.149175, 1.287675, 0.202905], [1.573825, 4.435325, -0.202905], [4.435325, 4.149175, 0.202905], [0.286126, 0.0, 2.028874], [2.575374, 2.8615, 2.028874], [1.287675, 1.573825, 4.260653], [4.149175, 1.287675, 3.854844], [1.573825, 4.435325, 4.260653], [4.435325, 4.149175, 3.854844], [-0.286126, 0.0, 6.086622], [3.147626, 2.8615, 6.086622], [0.0, 0.0, 0.0], [2.8615, 2.8615, 0.0], [0.0, 0.0, 4.057748], [2.8615, 2.8615, 4.057748], [2.8615, 0.0, 2.028874], [0.0, 2.8615, 2.028874], [2.8615, 0.0, 6.086622], [0.0, 2.8615, 6.086622]]}, "structure_after_relaxing_A": {"symbols": ["O", "O", "O", "O", "O", "O", "O", "O", "O", "O", "O", "O", "Sc", "Sc", "Sc", "Sc", "La", "La", "La", "La"], "cell": [[5.723, 0.0, 0.0], [0.0, 5.723, 0.0], [0.0, 0.0, 8.109159]], "positions": [[1.178009, 1.689717, 7.68645], [4.039509, 1.171783, 0.422709], [1.683491, 4.551217, 7.68645], [4.544991, 4.033283, 0.422709], [0.559468, 0.171918, 2.02729], [2.302032, 3.033418, 2.02729], [1.178009, 1.689717, 4.477288], [4.039509, 1.171783, 3.631871], [1.683491, 4.551217, 4.477288], [4.544991, 4.033283, 3.631871], [5.163532, -0.171918, 6.081869], [3.420968, 2.689582, 6.081869], [0.0, 0.0, 0.0], [2.8615, 2.8615, 0.0], [-0.0, -0.0, 4.054579], [2.8615, 2.8615, 4.054579], [2.916551, -0.227477, 2.02729], [-0.055051, 2.634023, 2.02729], [2.806449, 0.227477, 6.081869], [0.055051, 3.088977, 6.081869]]}}], "superlattice": {"thicknesses_A": {"LaScO₃": 22.3, "SrSnO₃": 26.3}, "atoms_held": [1, 3, 6, 8, 11, 14, 17, 20, 23, 26, 29, 31, 34, 36, 39, 42, 45, 48, 51, 53, 56, 59, 63, 66, 70, 73, 76, 79, 82, 85, 89, 92, 95, 98, 102, 105, 108, 111, 115, 118], "structure_before_relaxing_A": {"symbols": ["O", "O", "O", "O", "O", "O", "O", "O", "O", "O", "O", "O", "O", "O", "O", "O", "O", "O", "O", "O", "O", "O", "O", "O", "O", "O", "O", "O", "O", "O", "O", "O", "O", "Sc", "Sc", "Sc", "Sc", "Sc", "Sc", "Sc", "Sc", "Sc", "Sc", "Sc", "La", "La", "La", "La", "La", "La", "La", "La", "La", "La", "La", "O", "O", "O", "O", "O", "O", "O", "O", "O", "O", "O", "O", "O", "O", "O", "O", "O", "O", "O", "O", "O", "O", "O", "O", "O", "O", "O", "O", "O", "O", "O", "O", "O", "O", "O", "O", "O", "O", "O", "Sn", "Sn", "Sn", "Sn", "Sn", "Sn", "Sn", "Sn", "Sn", "Sn", "Sn", "Sn", "Sn", "Sr", "Sr", "Sr", "Sr", "Sr", "Sr", "Sr", "Sr", "Sr", "Sr", "Sr", "Sr", "Sr"], "cell": [[5.723, 0.0, 0.0], [0.0, 5.723, 0.0], [0.0, 0.0, 48.591182]], "positions": [[1.178009, 1.689717, 48.168474], [1.178009, 1.689717, 7.68645], [1.178009, 1.689717, 15.795609], [4.039509, 1.171783, 8.531868], [4.039509, 1.171783, 16.641027], [1.683491, 4.551217, 48.168474], [1.683491, 4.551217, 7.68645], [1.683491, 4.551217, 15.795609], [4.544991, 4.033283, 8.531868], [4.544991, 4.033283, 16.641027], [0.559468, 0.171918, 2.02729], [0.559468, 0.171918, 10.136449], [0.559468, 0.171918, 18.245608], [2.302032, 3.033418, 2.02729], [2.302032, 3.033418, 10.136449], [2.302032, 3.033418, 18.245608], [1.178009, 1.689717, 4.477288], [1.178009, 1.689717, 12.586447], [1.178009, 1.689717, 20.695606], [4.039509, 1.171783, 3.631871], [4.039509, 1.171783, 11.74103], [4.039509, 1.171783, 19.850189], [1.683491, 4.551217, 4.477288], [1.683491, 4.551217, 12.586447], [1.683491, 4.551217, 20.695606], [4.544991, 4.033283, 3.631871], [4.544991, 4.033283, 11.74103], [4.544991, 4.033283, 19.850189], [5.163532, 5.551082, 6.081869], [5.163532, 5.551082, 14.191028], [3.420968, 2.689582, 6.081869], [3.420968, 2.689582, 14.191028], [3.420968, 2.689582, 22.300187], [0.0, 0.0, 0.0], [0.0, 0.0, 8.109159], [0.0, 0.0, 16.218318], [2.8615, 2.8615, 8.109159], [2.8615, 2.8615, 16.218318], [0.0, 0.0, 4.054579], [0.0, 0.0, 12.163738], [0.0, 0.0, 20.272897], [2.8615, 2.8615, 4.054579], [2.8615, 2.8615, 12.163738], [2.8615, 2.8615, 20.272897], [2.916551, 5.495523, 2.02729], [2.916551, 5.495523, 10.136449], [2.916551, 5.495523, 18.245608], [5.667949, 2.634023, 2.02729], [5.667949, 2.634023, 10.136449], [5.667949, 2.634023, 18.245608], [2.806449, 0.227477, 6.081869], [2.806449, 0.227477, 14.191028], [0.055051, 3.088977, 6.081869], [0.055051, 3.088977, 14.191028], [0.055051, 3.088977, 22.300187], [1.243903, 1.615774, 24.036732], [1.243903, 1.615774, 32.126269], [1.243903, 1.615774, 40.215806], [4.105403, 1.245726, 24.60841], [4.105403, 1.245726, 32.697947], [4.105403, 1.245726, 40.787484], [4.105403, 1.245726, 0.285839], [1.617597, 4.477274, 24.036732], [1.617597, 4.477274, 32.126269], [1.617597, 4.477274, 40.215806], [4.479097, 4.107226, 24.60841], [4.479097, 4.107226, 32.697947], [4.479097, 4.107226, 40.787484], [4.479097, 4.107226, 0.285839], [0.38416, 0.076092, 26.344955], [0.38416, 0.076092, 34.434492], [0.38416, 0.076092, 42.524029], [2.47734, 2.937592, 26.344955], [2.47734, 2.937592, 34.434492], [2.47734, 2.937592, 42.524029], [1.243903, 1.615774, 28.653179], [1.243903, 1.615774, 36.742716], [1.243903, 1.615774, 44.832253], [4.105403, 1.245726, 28.0815], [4.105403, 1.245726, 36.171037], [4.105403, 1.245726, 44.260574], [1.617597, 4.477274, 28.653179], [1.617597, 4.477274, 36.742716], [1.617597, 4.477274, 44.832253], [4.479097, 4.107226, 28.0815], [4.479097, 4.107226, 36.171037], [4.479097, 4.107226, 44.260574], [5.33884, 5.646908, 22.300187], [5.33884, 5.646908, 30.389724], [5.33884, 5.646908, 38.479261], [5.33884, 5.646908, 46.568798], [3.24566, 2.785408, 30.389724], [3.24566, 2.785408, 38.479261], [3.24566, 2.785408, 46.568798], [0.0, -0.0, 24.322571], [0.0, -0.0, 32.412108], [0.0, -0.0, 40.501645], [2.8615, 2.8615, 24.322571], [2.8615, 2.8615, 32.412108], [2.8615, 2.8615, 40.501645], [2.8615, 2.8615, -0.0], [0.0, -0.0, 28.36734], [0.0, -0.0, 36.456877], [0.0, -0.0, 44.546414], [2.8615, 2.8615, 28.36734], [2.8615, 2.8615, 36.456877], [2.8615, 2.8615, 44.546414], [2.892675, 5.571609, 26.344955], [2.892675, 5.571609, 34.434492], [2.892675, 5.571609, 42.524029], [5.691825, 2.710109, 26.344955], [5.691825, 2.710109, 34.434492], [5.691825, 2.710109, 42.524029], [2.830325, 0.151391, 22.300187], [2.830325, 0.151391, 30.389724], [2.830325, 0.151391, 38.479261], [2.830325, 0.151391, 46.568798], [0.031175, 3.012891, 30.389724], [0.031175, 3.012891, 38.479261], [0.031175, 3.012891, 46.568798]]}, "structure_after_relaxing_A": {"symbols": ["O", "O", "O", "O", "O", "O", "O", "O", "O", "O", "O", "O", "O", "O", "O", "O", "O", "O", "O", "O", "O", "O", "O", "O", "O", "O", "O", "O", "O", "O", "O", "O", "O", "Sc", "Sc", "Sc", "Sc", "Sc", "Sc", "Sc", "Sc", "Sc", "Sc", "Sc", "La", "La", "La", "La", "La", "La", "La", "La", "La", "La", "La", "O", "O", "O", "O", "O", "O", "O", "O", "O", "O", "O", "O", "O", "O", "O", "O", "O", "O", "O", "O", "O", "O", "O", "O", "O", "O", "O", "O", "O", "O", "O", "O", "O", "O", "O", "O", "O", "O", "O", "Sn", "Sn", "Sn", "Sn", "Sn", "Sn", "Sn", "Sn", "Sn", "Sn", "Sn", "Sn", "Sn", "Sr", "Sr", "Sr", "Sr", "Sr", "Sr", "Sr", "Sr", "Sr", "Sr", "Sr", "Sr", "Sr"], "cell": [[5.723, 0.0, 0.0], [0.0, 5.723, 0.0], [0.0, 0.0, 48.591182]], "positions": [[1.200864, 1.704398, 48.334364], [1.178009, 1.689717, 7.68645], [1.176782, 1.690233, 15.787842], [4.039509, 1.171783, 8.531868], [4.0341, 1.170025, 16.639837], [1.702985, 4.546786, 48.346154], [1.683491, 4.551217, 7.68645], [1.680327, 4.551981, 15.792791], [4.544991, 4.033283, 8.531868], [4.541927, 4.03746, 16.650225], [0.516736, 0.168514, 2.041509], [0.559468, 0.171918, 10.136449], [0.550474, 0.177932, 18.240033], [2.347123, 3.002455, 2.032199], [2.302032, 3.033418, 10.136449], [2.313479, 3.022551, 18.235723], [1.173851, 1.701761, 4.46783], [1.178009, 1.689717, 12.586447], [1.126936, 1.724926, 20.632407], [4.031985, 1.173052, 3.643278], [4.039509, 1.171783, 11.74103], [4.038102, 1.184205, 19.854742], [1.693941, 4.562168, 4.455986], [1.683491, 4.551217, 12.586447], [1.621452, 4.499972, 20.615498], [4.552188, 4.028537, 3.646611], [4.544991, 4.033283, 11.74103], [4.529589, 4.035796, 19.907968], [5.163387, 5.550221, 6.084725], [5.163532, 5.551082, 14.191028], [3.420581, 2.691243, 6.084454], [3.420968, 2.689582, 14.191028], [3.353295, 2.769156, 22.334306], [0.035973, 0.004242, -0.031789], [0.0, 0.0, 8.109159], [-0.004613, 0.004076, 16.218112], [2.8615, 2.8615, 8.109159], [2.861549, 2.861845, 16.21824], [-0.010552, 0.00241, 4.055295], [0.0, 0.0, 12.163738], [0.010389, 0.005027, 20.260584], [2.876122, 2.867628, 4.071518], [2.8615, 2.8615, 12.163738], [2.827657, 2.855028, 20.258631], [2.883282, 5.52671, 2.025798], [2.916551, 5.495523, 10.136449], [2.908266, 5.499226, 18.255215], [5.671507, 2.636321, 2.028018], [5.667949, 2.634023, 10.136449], [5.664427, 2.642737, 18.263456], [2.806224, 0.228167, 6.083751], [2.806449, 0.227477, 14.191028], [0.057013, 3.091312, 6.083848], [0.055051, 3.088977, 14.191028], [0.044709, 3.086433, 22.210695], [1.208976, 1.653559, 23.963878], [1.243903, 1.615774, 32.126269], [1.245688, 1.612959, 40.20928], [4.093955, 1.238982, 24.671867], [4.105403, 1.245726, 32.697947], [4.106087, 1.24446, 40.783272], [4.070156, 1.259101, 0.424917], [1.595927, 4.45494, 23.972794], [1.617597, 4.477274, 32.126269], [1.616619, 4.475559, 40.208476], [4.491782, 4.095397, 24.657336], [4.479097, 4.107226, 32.697947], [4.480864, 4.105846, 40.782162], [4.474353, 4.084071, 0.428083], [0.415739, 0.087678, 26.336684], [0.38416, 0.076092, 34.434492], [0.391046, 0.077156, 42.525875], [2.455903, 2.941238, 26.340332], [2.47734, 2.937592, 34.434492], [2.470132, 2.940935, 42.517772], [1.248243, 1.61191, 28.659153], [1.243903, 1.615774, 36.742716], [1.25909, 1.614526, 44.83717], [4.112839, 1.248448, 28.077638], [4.105403, 1.245726, 36.171037], [4.111071, 1.254821, 44.238089], [1.618083, 4.474094, 28.654193], [1.617597, 4.477274, 36.742716], [1.625569, 4.472463, 44.838196], [4.475926, 4.112476, 28.074777], [4.479097, 4.107226, 36.171037], [4.47818, 4.107211, 44.236073], [5.295608, 5.584689, 22.335518], [5.339346, 5.644308, 30.386735], [5.33884, 5.646908, 38.479261], [5.340059, 5.638841, 46.549299], [3.247881, 2.784745, 30.386723], [3.24566, 2.785408, 38.479261], [3.285977, 2.775377, 46.571483], [-0.019755, 0.007554, 24.323897], [0.0, 0.0, 32.412108], [0.001862, -0.001092, 40.503067], [2.87894, 2.859407, 24.322356], [2.8615, 2.8615, 32.412108], [2.860966, 2.860952, 40.501377], [2.843787, 2.871203, -0.008451], [0.005754, -0.001107, 28.365035], [0.0, 0.0, 36.456877], [-0.003018, 0.000877, 44.550389], [2.860936, 2.858181, 28.365113], [2.8615, 2.8615, 36.456877], [2.871794, 2.862666, 44.539092], [2.902496, 5.55588, 26.366333], [2.892675, 5.571609, 34.434492], [2.894944, 5.570151, 42.521431], [5.688634, 2.702314, 26.359688], [5.691825, 2.710109, 34.434492], [5.69285, 2.707085, 42.518506], [2.811057, 0.181116, 22.237636], [2.831947, 0.150255, 30.396402], [2.830325, 0.151391, 38.479261], [2.836769, 0.162229, 46.547501], [0.032225, 3.012731, 30.395893], [0.031175, 3.012891, 38.479261], [0.052089, 3.030676, 46.543744]]}}, "run_times": ["r²SCAN relaxation of a strained layer in the DFT code, 4 runs (20 atoms): 24 to 32 s each on 16 vCPUs (AMD EPYC).", "r²SCAN bands and permittivity of a strained layer in the DFT code, 2 runs (20 atoms): 63 to 106 s each on 16 vCPUs (AMD EPYC, Intel Xeon).", "r²SCAN, HSE06, dielectric-dependent hybrid and spin–orbit levels of a strained layer in the DFT code, 2 runs (20 atoms): 184 to 295 s each on 16 vCPUs (Intel Xeon).", "r²SCAN relaxation of the superlattice (120 atoms): 164 s on 16 vCPUs (AMD EPYC)."]}